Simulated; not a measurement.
{"formula": "Rb2MnVS4", "space_group": "Fddd", "property": "magnetic ground state among collinear orders", "method": {"name": "r²SCAN+rVV10", "program": "dft", "known_error": "On insulators without a U in our tests, it told rightly whether a magnet has a net moment or is an antiferromagnet in 124 of 135, missed measured ordered moments by 0.4 μB on average, and gave an order to 9 of 22 that really have none. Its competing phases and elements may have used any of our builds. Put on one zero, their energies agreed within 0.13 meV per atom in nine of ten, but about one magnetic run in fifty ended in another state."}, "notes": ["The moments are spins alone, and a site's is that within a sphere whose radius is about 0.4 of its atom's shortest bond.", "Without a U, the gap in r²SCAN+rVV10 of a compound with moments on an open d shell can be several times too narrow."], "caution": "Some of these results are doubtful; see the notes after them.", "structure": {"origin_choice": 2, "cell": {"a": 5.539, "b": 13.302, "c": 23.61}, "sites": [["Rb", "16g", 0.125, 0.125, 0.3011], ["Mn", "8a", 0.125, 0.125, 0.125], ["V", "8b", 0.125, 0.125, 0.625], ["S", "32h", 0.1052, 0.2773, 0.822]], "relaxed_in": "r²SCAN+rVV10", "starting_structure": "a calculated one from the Alexandria database"}, "values": {"magnetic_order": "antiferromagnetic", "kind_of_order_is_decided_in_this_method": true, "net_moment_μB_per_formula_unit": 0.0, "site_moments_μB": {"Mn": [3.79, -3.79], "V": [0.42, -0.42]}, "list_of_orders": [{"order": "the ground state's order (spins opposed in none of the Mn–Mn pairs at 5.54 Å, half at 6.91 Å and all at 7.20 Å)", "energy_meV_per_magnetic_atom": -1.2}, {"order": "parallel spins on Mn with V opposed", "energy_meV_per_magnetic_atom": 0}, {"order": "spins opposed in none of the Mn–Mn pairs at 5.54 Å, half at 6.91 Å and none at 7.20 Å", "energy_meV_per_magnetic_atom": 0.7}, {"order": "spins opposed in none of the Mn–Mn pairs at 5.54 Å, all at 6.91 Å and none at 7.20 Å", "energy_meV_per_magnetic_atom": 1.4}, {"order": "spins opposed in all of the Mn–Mn pairs at 5.54 Å, 3/4 at 6.91 Å and half at 7.20 Å (0.7 μB on V)", "energy_meV_per_magnetic_atom": 92}]}, "ground_state": {"method": "r²SCAN+rVV10", "program": "dft", "energy_above_hull_meV_per_atom": 45}, "notes_on_the_results": {"notes": ["By their coarse meshes of k-points, the list's energies can be several meV off.", "Spins are parallel out to 5.54 Å, and opposed in half of the Mn–Mn pairs at 6.91 Å and in all at 7.20 Å. The spins form alternating (101) layers, 2.7 Å apart.", "This is the lowest state found from 11 collinear starts. The list's distances and energies, per Mn, are from rougher runs with fewer k-points, on the structure relaxed from parallel spins. With the full k-points, and relaxed only where that promised a gain, this state lies 1.2 meV per Mn below the state whose large Mn spins are parallel. Relaxing this order promised next to no gain, so its structure is the one to which the parallel start relaxed. The list leaves out further states, from +92 up."]}}